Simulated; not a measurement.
{"formula": "C3H5CuN4S", "space_group": "P2_1/c", "property": "band gap under pressure", "method": {"name": "r²SCAN+rVV10, from cells of slightly less and more volume with the shape and atoms relaxed, at 0 K", "program": "dft", "known_error": "In our tests of r²SCAN on nine mostly stiff crystals without moments, the gap's dE/d ln V was on average 1.0 eV from the measured one and its dE/dP 7 meV per GPa, though a soft crystal's error per GPa can be many times that."}, "notes": ["Its molecules, chains or layers are only weakly bound to one another, so the modulus, and any slope per GPa, is rough.", "The remaining notes are on the crystal's structure and ground state.", "r²SCAN+rVV10 puts Cu's and Ag's filled d levels too high, so such a compound's gap is typically 0.6 to 1.1 eV too narrow, and can close."], "caution": "Some of these results are doubtful; see the notes after them.", "structure": {"cell": {"a": 8.623, "b": 6.416, "c": 10.686, "beta": 106.98}, "sites": [["Cu", "4e", 0.008, 0.0877, 0.3465], ["C", "4e", 0.1744, 0.0091, 0.1435], ["C", "4e", 0.3543, 0.6819, 0.1021], ["C", "4e", 0.4837, 0.2096, 0.8731], ["N", "4e", 0.0582, 0.1956, 0.6192], ["N", "4e", 0.0965, 0.1416, 0.2013], ["N", "4e", 0.111, 0.233, 0.5169], ["N", "4e", 0.1853, 0.0818, 0.0296], ["H", "4e", 0.2755, 0.7051, 0.0027], ["H", "4e", 0.3684, 0.5147, 0.12], ["H", "4e", 0.408, 0.2376, 0.7733], ["H", "4e", 0.4186, 0.2308, 0.4393], ["H", "4e", 0.5012, 0.542, 0.6108], ["S", "4e", 0.2419, 0.7323, 0.7134]], "relaxed_in": "r²SCAN+rVV10", "starting_structure": "a measured one from the Crystallography Open Database"}, "values": {"gap_slope_with_pressure_meV_per_GPa": -2.0, "gap_slope_with_log_volume_eV": 0.04, "least_direct_gap_slope_with_log_volume_eV": 0.26, "hydrostatic_bulk_modulus_GPa": 18.9}, "ground_state": {"method": "r²SCAN+rVV10", "program": "dft", "energy_above_hull_meV_per_atom": 279, "band_gap_eV": 2.59, "magnetic_order": "none"}, "notes_on_the_results": {"notes": ["With 2% less and more volume (steps of 0.02 in ln V), and the shape and atoms relaxed, the pressure changes by +0.41 and −0.35 GPa, which is a bulk modulus of 18.9 GPa. Each 1% of volume changes a by 0.45%, b by 0.19% and c by 0.21%, and the angles too.", "The r²SCAN+rVV10 gap changes by −3 meV when squeezed and by −2 meV when stretched, so dE/d ln V is 0.04 eV and dE/dP is −2.0 meV per GPa. The two sides differ, so that slope is rough.", "The least direct gap changes by −6 meV when squeezed and by +4 meV when stretched, so its dE/d ln V is 0.26 eV and its dE/dP is −13.6 meV per GPa.", "A slope of under 1 eV in the volume is within the method's error, so even its sign is unsure."]}, "run_times": {"this_property": ["r²SCAN+rVV10 relaxation in a fixed cell, 9 runs (56 atoms, 72 k-points): from 18 s (1 step) to 77 s (9 steps) on 16 vCPUs (AMD EPYC), summing to 7.1 min.", "r²SCAN+rVV10 single point with band energies, 3 runs (56 atoms, 18 k-points): from 21 s (bands at 42 k-points) to 22 s (bands at 38 k-points) on 16 vCPUs (AMD EPYC), summing to 65 s.", "Together these used 2.2 vCPU-hours."]}}